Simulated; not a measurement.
{"formula": "InGa7N8", "space_group": "Cm", "property": "piezoelectric response", "method": {"name": "r²SCAN, from the Berry phases and stresses of strained cells, the Born charges and the vibrations at Γ, at 0 K", "program": "dft", "known_error": "In our tests of r²SCAN on three crystals like wurtzite, d₃₃ was 2 to 20% from the measured one, and a soft crystal's coefficients, or those whose electrons' and atoms' parts largely cancel, can be much further off."}, "notes": ["The coefficients are the independent ones of one domain, in Voigt's notation, with x along a and y in the plane of a and b. e is for a held strain, and d for a free crystal.", "The remaining notes are on the crystal's structure and ground state.", "The gap in r²SCAN is typically 20 to 30% too narrow, by our tests."], "structure": {"cell": {"a": 10.509, "b": 6.455, "c": 7.669, "beta": 133.15}, "sites": [["In", "2a", 0, 0, 0], ["Ga", "2a", 0.0865, 0, 0.6668], ["Ga", "2a", 0.501, 0, 0.0054], ["Ga", "2a", 0.578, 0, 0.6665], ["Ga", "4b", 0.2498, 0.2524, 0.5026], ["Ga", "4b", 0.3363, 0.2496, 0.1729], ["N", "2a", 0.2018, 0, 0.0009], ["N", "2a", 0.2747, 0, 0.6686], ["N", "2a", 0.69, 0, 0.0039], ["N", "2a", 0.7544, 0, 0.6489], ["N", "4b", 0.0246, 0.2636, 0.1807], ["N", "4b", 0.4376, 0.2522, 0.5038]], "relaxed_in": "r²SCAN", "starting_structure": "an ordered model of a disordered alloy, made by putting other elements into a structure from the Materials Project or the Crystallography Open Database and relaxing it with the learned potential PET-OMat"}, "values": {"largest_longitudinal_e_C_per_m2": 0.8, "largest_longitudinal_d_pC_per_N": 3.0, "largest_shear_d_pC_per_N": 4.7, "size_of_hydrostatic_d_pC_per_N": 0.2, "largest_longitudinal_g_mV_m_per_N": 29.6, "largest_thickness_coupling_k2_percent": 1.7, "largest_shear_thickness_coupling_k2_percent": 2.7, "largest_clamped_film_e31f_C_per_m2": 0.66, "largest_harvesting_figure_GPa": 4.4, "e_C_per_m2": {"e11": 0.8, "e12": -0.44, "e13": -0.43, "e15": 0.01, "e24": 0.16, "e26": -0.3, "e31": 0.0, "e32": 0.16, "e33": -0.14, "e35": -0.31}, "d_pC_per_N": {"d11": 3.0, "d12": -1.6, "d13": -1.5, "d15": 0.1, "d24": 1.6, "d26": -3.4, "d31": 0.0, "d32": 0.8, "d33": -0.7, "d35": -3.5}, "elastic_constants_GPa": {"C11": 370, "C12": 97.3, "C13": 98.0, "C22": 333, "C23": 129, "C33": 336, "C44": 102, "C55": 88.8, "C66": 88.4, "C15": 0.4, "C25": 0.8, "C35": 0.9, "C46": 0.8}}, "ground_state": {"method": "r²SCAN", "program": "dft", "energy_above_hull_meV_per_atom": 30, "magnetic_order": "none"}, "notes_on_the_results": {"notes": ["The longitudinal e is largest in size along a, at +0.80 C/m². Of that, −0.87 comes from the electrons with the atoms held, and +1.67 from the atoms' shifts, to which the vibration at 514 cm⁻¹ (84% N and 15% Ga, by kinetic energy) gives +1.51.", "A plate's most nearly longitudinal thickness vibration has a coupling k² of up to 1.7%, with the plate's normal along a. Along it, the static permittivity with the cell held is 11.0, and the stiffness against stretching is 370 GPa. A shear thickness vibration's k² is up to 2.7%, with the normal along (x, y, z) = (−0.82, 0.49, 0.29). Its motion is along (x, y, z) = (0.47, 0.76, 0.45), with an e of 0.56 C/m² in size and a stiffness at zero field of 120 GPa. The static permittivity along that normal is 10.7.", "In a film that its substrate holds in the plane, the transverse coefficient e₃₁,f, which is the charge on its faces for a stretch in the plane, is up to 0.66 C/m² in size, with the film's normal along (x, y, z) = (−1.00, 0.00, 0.06). With that normal, e₃₁,f is +0.66 C/m² for a stretch along (x, y, z) = (0.00, 1.00, 0.00), against +0.63 for one across that. Of the +0.66, −0.66 comes from the electrons with the atoms held, and +1.32 from the atoms' shifts, to which the vibration at 514 cm⁻¹ (84% N and 15% Ga, by kinetic energy) gives +1.17. The harvesting figure e₃₁,f²/ε is up to 4.4 GPa, with the normal along (x, y, z) = (−1.00, 0.00, 0.06), where the film's relative permittivity is 11.2.", "In size, the largest longitudinal d is 3.0 pC/N, along a. The largest voltage coefficient g of a plate with electrodes on its faces, which is d over the free crystal's permittivity, both along its normal, is 29.6 mV m/N, along a. The largest shear coefficient of any cut is 4.7 pC/N in size, with the field along (x, y, z) = (−0.85, 0.46, 0.27), and the shear in a plane that contains the field. The hydrostatic coefficient, which is the polarisation that an equal pressure on all sides gives, is 0.2 pC/N in size."]}, "run_times": {"this_property": ["r²SCAN DFPT Γ-point phonons, permittivity and Born charges with their ground state (16 atoms, 96 k-points, 336-point k-mesh for the density and further k-points of its own for the field's response): 2.1 min on 16 vCPUs (AMD EPYC).", "r²SCAN single point with Berry-phase polarisation, 9 runs (16 atoms, 6×6×6 k-mesh): 33 to 52 s each on 16 vCPUs (AMD EPYC), summing to 6.1 min.", "Together these used 2.2 vCPU-hours."]}}